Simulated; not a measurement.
{"material": "amorphous Ge₀.₈Si₀.₂O₂ on Si", "family": "amorphous insulators on silicon, germanium and other cubic channels", "design": {"channel": "Si", "host": "Ge", "guest": "Si", "share": 0.2, "nitrogen": 0}, "what": "one cell of amorphous Ge₀.₈Si₀.₂O₂", "formula": "Ge32O80Si8", "method": "Quenched from the melt with the learned potential PET-MAD, which also gave the vibrations, and relaxed with its cell in r²SCAN (our DFT code). The gap with vibrations is from one snapshot, so its difference from the gap at rest is noisy. A gap is at Γ. It passes over one filled level for every 20 anions, and up to as many empty ones that are spread over fewer than ten atoms. The optical permittivity is from r²SCAN in VASP.", "check_against_measurements": {"summary": "This method failed its check, against internal photoemission from one group on 12 channels and photoemission from seven groups on silicon. Between channels, a change in the insulator's conduction edge over the channel's valence edge was 0.68 eV off (root mean square), where 0.5 was allowed and predicting no change gives 0.70. A change of insulator was 0.69 eV off for electrons, against 0.64, and 0.87 for holes, against 0.92. Without silica, both were about twice as far off as predicting no change. Against internal photoemission, the conduction edges of insulators other than silica lay 0.5 eV too low on silicon, on average, and 0.5 eV too high on germanium. Barriers for holes were 0.7 eV too high on average, and Al₂O₃'s and HfO₂'s on silicon 0.9 to 2.3 eV too high. Nine of the alloy channels weren't compared, SiGe among them. The channel's gap, which the barrier for electrons subtracts, is unchecked, as are the density, the permittivity and the bonds.", "properties": {}}, "caveats": ["By our own rule, a cell is partly crystallised if its cations' strongest Bragg peak is over half a perfect crystal's. Glassy ones have 0.15 to 0.4 of it, and some lie between.", "The hybrid's gaps of these glasses can miss those of real films by about 2 eV either way. Silica's is 9.9 eV against a measured 8.9 (Afanas'ev and Stesmans, 2000)."], "quench_ps": 14.1, "partly_crystallised": false, "density_g_cm3": 3.436, "optical_permittivity_zz": 2.505, "gap_ev": {"r2scan": 3.932, "hse06": 5.146, "dielectric_dependent_pbe0": 7.519, "dielectric_dependent_pbe0_with_vibrations": 7.029}, "cations": {"Ge": {"anions_around": 4.094, "median_bond_angstrom": 1.747}, "Si": {"anions_around": 4.0, "median_bond_angstrom": 1.624}}, "largest_force_left_ev_angstrom": 0.035, "structure_from_learned_potential": {"lattice_angstrom": [[12.3, 0.0, 0.0], [0.0, 12.3, 0.0], [0.0, 0.0, 12.3]], "sites_fractional": [["O", 0.8998, 0.5295, 0.8574], ["Ge", 0.3922, 0.1048, 0.2421], ["Si", 0.1947, 0.9811, 0.3597], ["Ge", 0.0408, 0.1486, 0.5038], ["O", 0.1053, 0.0479, 0.4289], ["O", 0.2901, 0.4837, 0.2666], ["O", 0.6069, 0.588, 0.7838], ["O", 0.5205, 0.1719, 0.7135], ["O", 0.3036, 0.0531, 0.3387], ["Ge", 0.343, 0.7296, 0.0793], ["O", 0.6469, 0.2337, 0.123], ["Ge", 0.9141, 0.4511, 0.9754], ["O", 0.9359, 0.0117, 0.8726], ["O", 0.5415, 0.3861, 0.7901], ["Si", 0.9001, 0.6468, 0.796], ["Ge", 0.3363, 0.6172, 0.2783], ["O", 0.9493, 0.8692, 0.2684], ["Ge", 0.0955, 0.5994, 0.4062], ["O", 0.7771, 0.5035, 0.3937], ["Ge", 0.8925, 0.0126, 0.009], ["O", 0.6997, 0.9494, 0.3034], ["O", 0.4979, 0.3921, 0.0857], ["O", 0.8246, 0.3224, 0.2675], ["O", 0.0224, 0.6716, 0.7498], ["O", 0.2727, 0.8748, 0.0452], ["O", 0.8159, 0.7061, 0.2111], ["Si", 0.7936, 0.0198, 0.3603], ["O", 0.4646, 0.7715, 0.0207], ["Si", 0.5445, 0.8749, 0.0055], ["O", 0.7367, 0.976, 0.6349], ["O", 0.877, 0.0818, 0.274], ["O", 0.6332, 0.6753, 0.3391], ["Ge", 0.725, 0.4234, 0.2904], ["O", 0.6555, 0.6047, 0.5538], ["O", 0.6414, 0.85, 0.9196], ["O", 0.5233, 0.9914, 0.5721], ["O", 0.2352, 0.6867, 0.989], ["O", 0.3527, 0.9975, 0.7075], ["Ge", 0.153, 0.8036, 0.9899], ["Si", 0.5812, 0.9354, 0.2472], ["O", 0.0028, 0.0094, 0.0981], ["O", 0.9432, 0.8862, 0.6769], ["O", 0.8448, 0.7171, 0.4345], ["Ge", 0.5406, 0.3045, 0.1884], ["Ge", 0.6716, 0.6617, 0.6821], ["O", 0.1447, 0.9489, 0.2425], ["Ge", 0.727, 0.6336, 0.4332], ["Ge", 0.9097, 0.7394, 0.3098], ["Si", 0.2723, 0.7673, 0.488], ["O", 0.9428, 0.0993, 0.5947], ["O", 0.2319, 0.6576, 0.41], ["O", 0.4214, 0.2439, 0.2375], ["O", 0.8247, 0.892, 0.0422], ["Ge", 0.4409, 0.0851, 0.6351], ["O", 0.9756, 0.2416, 0.4168], ["O", 0.0618, 0.8065, 0.0969], ["Ge", 0.6236, 0.8948, 0.5983], ["Ge", 0.7644, 0.7913, 0.9625], ["O", 0.3216, 0.3731, 0.5855], ["O", 0.5976, 0.3623, 0.3058], ["O", 0.4018, 0.7748, 0.4945], ["O", 0.3302, 0.0852, 0.1156], ["Ge", 0.159, 0.3616, 0.0545], ["Ge", 0.7868, 0.6017, 0.1235], ["O", 0.2658, 0.4529, 0.0379], ["Ge", 0.5172, 0.7472, 0.3995], ["Ge", 0.7318, 0.2384, 0.0079], ["O", 0.1765, 0.5276, 0.6664], ["O", 0.8076, 0.3568, 0.9825], ["O", 0.6215, 0.8166, 0.4816], ["O", 0.7556, 0.1372, 0.4183], ["O", 0.4037, 0.6003, 0.1298], ["O", 0.1331, 0.3358, 0.192], ["O", 0.7185, 0.6693, 0.0196], ["O", 0.4194, 0.235, 0.914], ["Ge", 0.2959, 0.4601, 0.6939], ["Ge", 0.1123, 0.6505, 0.6434], ["O", 0.8215, 0.1316, 0.0288], ["O", 0.4515, 0.5355, 0.922], ["O", 0.5997, 0.9084, 0.1195], ["O", 0.4681, 0.975, 0.9604], ["O", 0.1172, 0.0108, 0.7201], ["Ge", 0.019, 0.9333, 0.7889], ["O", 0.5221, 0.053, 0.2556], ["Ge", 0.5344, 0.2509, 0.8294], ["Ge", 0.3367, 0.9992, 0.0069], ["O", 0.6535, 0.2102, 0.8926], ["Ge", 0.1949, 0.3884, 0.3098], ["O", 0.8578, 0.9461, 0.4504], ["Ge", 0.287, 0.2693, 0.8713], ["O", 0.0431, 0.3944, 0.98], ["O", 0.2766, 0.4006, 0.8214], ["O", 0.6221, 0.7941, 0.7006], ["O", 0.102, 0.8434, 0.8655], ["Ge", 0.8586, 0.209, 0.3428], ["O", 0.9101, 0.5435, 0.0829], ["O", 0.14, 0.2207, 0.5746], ["Ge", 0.2403, 0.0536, 0.7702], ["O", 0.8693, 0.7513, 0.8739], ["O", 0.255, 0.1942, 0.7552], ["O", 0.211, 0.7481, 0.6059], ["O", 0.8122, 0.6463, 0.6991], ["Si", 0.0372, 0.91, 0.1786], ["O", 0.4459, 0.6224, 0.3609], ["O", 0.4111, 0.5407, 0.7105], ["Ge", 0.2685, 0.2572, 0.5246], ["O", 0.2898, 0.738, 0.2142], ["O", 0.2425, 0.0379, 0.9109], ["Ge", 0.8704, 0.9759, 0.5895], ["O", 0.3673, 0.1556, 0.5355], ["O", 0.1029, 0.4595, 0.392], ["O", 0.2032, 0.2467, 0.9828], ["Si", 0.5026, 0.5115, 0.803], ["O", 0.2491, 0.2817, 0.3848], ["O", 0.499, 0.8463, 0.2963], ["Ge", 0.4028, 0.4854, 0.0442], ["O", 0.7056, 0.4965, 0.1696], ["O", 0.2213, 0.8731, 0.4298], ["O", 0.0273, 0.6587, 0.2988], ["O", 0.0323, 0.6322, 0.5273]]}, "structure_after_r2scan": {"lattice_angstrom": [[12.02, -0.033, 0.097], [-0.033, 12.502, 0.353], [0.097, 0.353, 12.323]], "sites_fractional": [["O", 0.8921, 0.5375, 0.8538], ["Ge", 0.3945, 0.0981, 0.2426], ["Si", 0.1918, 0.976, 0.3613], ["Ge", 0.0404, 0.1402, 0.5014], ["O", 0.1013, 0.0364, 0.4341], ["O", 0.2945, 0.4839, 0.2707], ["O", 0.6157, 0.5774, 0.784], ["O", 0.5312, 0.1803, 0.7072], ["O", 0.3032, 0.0494, 0.3437], ["Ge", 0.3484, 0.7331, 0.0787], ["O", 0.6434, 0.2352, 0.1209], ["Ge", 0.9084, 0.4523, 0.9699], ["O", 0.9301, 0.0141, 0.8689], ["O", 0.5452, 0.3799, 0.8107], ["Si", 0.8982, 0.6578, 0.7958], ["Ge", 0.3453, 0.6141, 0.2774], ["O", 0.9457, 0.8689, 0.2681], ["Ge", 0.0997, 0.5962, 0.4138], ["O", 0.7641, 0.4894, 0.3995], ["Ge", 0.8921, 0.0149, 0.0071], ["O", 0.7116, 0.9476, 0.2873], ["O", 0.4853, 0.3887, 0.0789], ["O", 0.8211, 0.3208, 0.2684], ["O", 0.0239, 0.682, 0.7502], ["O", 0.2757, 0.8777, 0.0426], ["O", 0.832, 0.6983, 0.204], ["Si", 0.7994, 0.0137, 0.3545], ["O", 0.4748, 0.7799, 0.0255], ["Si", 0.5477, 0.8869, 0.9973], ["O", 0.7274, 0.9652, 0.6358], ["O", 0.89, 0.083, 0.2743], ["O", 0.6475, 0.6844, 0.3391], ["Ge", 0.7186, 0.4178, 0.292], ["O", 0.6566, 0.6036, 0.5567], ["O", 0.6478, 0.8614, 0.9127], ["O", 0.5128, 0.9934, 0.5746], ["O", 0.2386, 0.6943, 0.991], ["O", 0.3498, 0.0202, 0.7196], ["Ge", 0.1544, 0.8083, 0.9924], ["Si", 0.5884, 0.9398, 0.2368], ["O", 0.0063, 0.0105, 0.0925], ["O", 0.9401, 0.886, 0.6802], ["O", 0.8548, 0.6979, 0.433], ["Ge", 0.5343, 0.3029, 0.1838], ["Ge", 0.6674, 0.6632, 0.6803], ["O", 0.1443, 0.9529, 0.243], ["Ge", 0.7305, 0.6215, 0.434], ["Ge", 0.9158, 0.7353, 0.3069], ["Si", 0.2756, 0.76, 0.4844], ["O", 0.9323, 0.0943, 0.5893], ["O", 0.2394, 0.6503, 0.4153], ["O", 0.4147, 0.2363, 0.2337], ["O", 0.8272, 0.8918, 0.043], ["Ge", 0.4456, 0.0951, 0.6373], ["O", 0.9784, 0.2361, 0.4118], ["O", 0.0638, 0.8104, 0.1027], ["Ge", 0.6112, 0.8921, 0.5932], ["Ge", 0.7672, 0.7972, 0.9629], ["O", 0.2963, 0.383, 0.5843], ["O", 0.5879, 0.3558, 0.3013], ["O", 0.4074, 0.7723, 0.4858], ["O", 0.3398, 0.0739, 0.1165], ["Ge", 0.1541, 0.3694, 0.0576], ["Ge", 0.7878, 0.6014, 0.1221], ["O", 0.254, 0.4698, 0.0396], ["Ge", 0.5251, 0.7497, 0.3925], ["Ge", 0.7311, 0.2362, 0.0058], ["O", 0.1782, 0.5303, 0.707], ["O", 0.7997, 0.3584, 0.975], ["O", 0.6211, 0.8278, 0.4736], ["O", 0.7524, 0.125, 0.4102], ["O", 0.4085, 0.6006, 0.1258], ["O", 0.1235, 0.3469, 0.1965], ["O", 0.7157, 0.6767, 0.0234], ["O", 0.4161, 0.207, 0.9094], ["Ge", 0.2978, 0.4554, 0.7007], ["Ge", 0.1169, 0.6448, 0.6516], ["O", 0.8264, 0.134, 0.0315], ["O", 0.4484, 0.5415, 0.9163], ["O", 0.5999, 0.9315, 0.1061], ["O", 0.4661, 0.9786, 0.9426], ["O", 0.1128, 0.0153, 0.7189], ["Ge", 0.0134, 0.9341, 0.7895], ["O", 0.5283, 0.0518, 0.2621], ["Ge", 0.5362, 0.2419, 0.8302], ["Ge", 0.3373, 0.004, 0.002], ["O", 0.6557, 0.1972, 0.8946], ["Ge", 0.1896, 0.3928, 0.3111], ["O", 0.8554, 0.9377, 0.4515], ["Ge", 0.2843, 0.2625, 0.8825], ["O", 0.0384, 0.3917, 0.9756], ["O", 0.2991, 0.3937, 0.8316], ["O", 0.5982, 0.7849, 0.693], ["O", 0.101, 0.8477, 0.8678], ["Ge", 0.8594, 0.2039, 0.3401], ["O", 0.9074, 0.5369, 0.0774], ["O", 0.1396, 0.2051, 0.5756], ["Ge", 0.2287, 0.0688, 0.7746], ["O", 0.8736, 0.7561, 0.8761], ["O", 0.2292, 0.2087, 0.7664], ["O", 0.2182, 0.7385, 0.6053], ["O", 0.8109, 0.6695, 0.6983], ["Si", 0.0385, 0.9124, 0.178], ["O", 0.4571, 0.623, 0.3576], ["O", 0.4224, 0.527, 0.7024], ["Ge", 0.2649, 0.2626, 0.5266], ["O", 0.295, 0.7345, 0.214], ["O", 0.2322, 0.0493, 0.9171], ["Ge", 0.8636, 0.9705, 0.588], ["O", 0.3761, 0.1743, 0.5387], ["O", 0.0978, 0.4601, 0.3945], ["O", 0.2097, 0.2539, 0.0043], ["Si", 0.5061, 0.504, 0.805], ["O", 0.2449, 0.2852, 0.3867], ["O", 0.5075, 0.8434, 0.281], ["Ge", 0.3969, 0.4919, 0.0409], ["O", 0.7002, 0.5003, 0.1743], ["O", 0.217, 0.863, 0.4261], ["O", 0.042, 0.666, 0.3039], ["O", 0.0385, 0.6141, 0.5392]]}, "run_times": ["r²SCAN and HSE06 on the channel's crystal in our DFT code (8 atoms): 26 s on 16 vCPUs (Intel Xeon).", "melt, quench and vibrations of the glass with PET-MAD, 6 runs (120 atoms): 2,340 to 3,196 s each on 4 vCPUs (AMD EPYC).", "r²SCAN relaxation of the glass in our DFT code, 6 runs (120 atoms): 107 to 389 s each on 16 vCPUs (AMD EPYC, Intel Xeon).", "levels of the glass in our DFT code, once with HSE06 and twice with dielectric-dependent PBE0, 6 runs (120 atoms): 426 to 855 s each on 16 vCPUs (AMD EPYC, Intel Xeon).", "melt and quench of the insulator on the channel with PET-MAD, 10 runs (224 atoms): 963 to 1,662 s each on 16 vCPUs (AMD EPYC, Intel Xeon).", "r²SCAN relaxation of the stack in our DFT code, 10 runs (224 atoms): 125 to 294 s each on 16 vCPUs (AMD EPYC, Intel Xeon)."]}